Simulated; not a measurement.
{"formula": "CaBiGaB2O7", "space_group": "Cmm2", "property": "refractive index and optical absorption", "method": {"name": "r²SCAN by independent particles, moved to HSE06's gap, without excitons, local fields, phonons or spin–orbit coupling", "program": "dft", "known_error": "In our tests on 54 crystals with direct gaps over 1.2 eV, it missed the refractive index measured below the gap by 3% on average, while Abbe numbers were about a quarter too high, and absorption near the edge was often only half the measured."}, "notes": ["If p, d or f levels of Bi form a band edge, spin–orbit coupling mixes them, which can shrink the spread between polarisations.", "The onsets share the error of HSE06's gap. In our tests on 56 compounds of Tl, Pb or Bi, HSE06 without spin–orbit coupling missed the measured gap by 0.5 eV on average, and was usually too wide.", "Coordinates of k are in the reciprocal axes of the conventional cell.", "The remaining notes are on the crystal's structure and ground state.", "With spin–orbit coupling a gap in r²SCAN is usually too narrow, so it needn't be nearer the real one than the gap without."], "caution": "Some of these results are doubtful; see the notes after them.", "values": {"refractive_index_at_long_wavelengths": 1.96, "electronic_permittivity": 3.82, "refractive_index_at_589_nm": 2.0, "refractive_index_at_589_nm_by_polarisation": {"along a": 2.02, "along b": 1.96, "along c": 2.0}, "birefringence_at_long_wavelengths": 0.055, "birefringence_at_589_nm": 0.06, "abbe_number": 34, "onset_of_direct_absorption_at_1_per_μm_eV": 5.16, "onset_above_band_gap_eV": 0.18, "onset_of_direct_absorption_at_10_per_μm_eV": 5.28, "direct_absorption_at_589_nm_per_μm": 0, "efficiency_of_an_ideal_solar_cell_0.5_μm_thick_by_direct_absorption_percent": 0.0}, "structure": {"cell": {"a": 10.483, "b": 10.482, "c": 4.794}, "sites": [["Ca", "4e", 0, 0.1622, 0], ["Bi", "4d", 0.3326, 0, 0.0084], ["Ga", "4c", 0.25, 0.25, 0.5054], ["B", "4d", 0.1311, 0, 0.4488], ["B", "4e", 0, 0.3646, 0.5611], ["O", "2a", 0, 0, 0.3476], ["O", "2b", 0, 0.5, 0.6568], ["O", "4d", 0.1448, 0, 0.7445], ["O", "4e", 0, 0.3501, 0.2695], ["O", "8f", 0.1146, 0.3068, 0.7131], ["O", "8f", 0.1923, 0.1141, 0.2986]], "relaxed_in": "r²SCAN", "starting_structure": "a calculated one from the Materials Project"}, "ground_state": {"method": "r²SCAN", "program": "dft", "energy_above_hull_meV_per_atom": 2, "magnetic_order": "none"}, "notes_on_the_results": {"notes": ["Every transition is moved up by 0.78 eV, which makes the least direct gap 5.16 eV, as in HSE06. The band gap in HSE06 is 4.98 eV, and without phonons nothing is absorbed between the two.", "The transition across r²SCAN's least direct gap, at the zone-boundary point k = (0, 0, 0.5), is allowed: its Kane energy 2|p|²/m is 1.90 eV, as a mean over polarisations (0.00 along a, 0.00 along b and 5.7 along c).", "Some polarisation reaches 1 per μm at 5.16 eV, and at 5.26 eV all of them do, a spread of 0.10 eV. By axis, it is first reached at 5.26 eV along a, 5.17 eV along b and 5.16 eV along c.", "Up to 12 eV, the mean ε₂, smoothed, has peaks of 1.9 at 5.5 eV, 5.7 at 6.6 eV and 2.9 at 8.8 eV.", "Spin–orbit coupling, which is left out, narrows the least direct gap by 0.70 eV, and may move the onsets by as much.", "The remaining notes are on the crystal's structure and ground state.", "Without spin–orbit coupling, a wide gap in r²SCAN of an oxide of Bi is typically within about 10% of the measured edge of absorption."]}, "run_times": {"this_property": ["HSE06 single point with band energies (24 atoms, 36 k-points, bands at 5 k-points): 38 s on 16 vCPUs (AMD EPYC).", "r²SCAN single point with independent-particle optics, 2 runs (24 atoms, 64 k-points): 39 s (1 k-point for the optics, 48 empty bands) and 9.8 min (72 empty bands) on 4 vCPUs (AMD EPYC).", "Together these used 52 vCPU-minutes."]}}